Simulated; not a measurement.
{"series": "Core levels after a step on several surfaces: first AlMe₃ monomer dissociates at its bond to Me; and in this step the fragment gives Me to the face", "what_changes": "the surface", "about": "These values are gathered from the members' own records, and the series may have further members that aren't given here. A pair of members is compared in the methods that have both. The methods disagree on it if two put it in opposite orders, each by more than any stated margin, and it's otherwise too close to tell if one is within that margin. Signs are counted likewise. A percentage is null where the mean size is within the margin. Agreement between methods doesn't show that they're right.", "quantities": [{"quantity": "Al 2p3/2 binding energy from the Fermi level, in eV", "methods_and_checks": ["Plane-wave PAW DFT in VASP 6.6.1, as the difference of total energies with and without a core hole, corrected on a surface for the hole's periodic images. Each functional takes the same structure, which r²SCAN+rVV10 in our DFT code relaxed, mostly from a learned potential's proposal. Each element's binding energies are tied to one measured line, so the functionals' agreement on their size shows little, and it's their changes between members that test them. The runs have a frozen core, and on our test molecules r²SCAN's 2p shifts of Al, Si, P and S were on average 6 to 7% larger than all-electron PySCF's, by up to 0.6 eV, and some metals' were off by as large a share or more. A small shift whose initial- and final-state parts nearly cancel can be off by a larger one. A member with unlike atoms of an element gives the sort that its note names. Unless the quantity names an element, that atom can be of another element from one member to the next, as the one that binds comes first. Outside metals each face has its own zero, its vacuum level, so a change of binding energy between faces includes that of their potentials, and spectra wouldn't show it as it stands. Members can differ in their site and coverage, and their own records have the known errors."], "members": [{"member": "bare Al(111)", "note": "2p3/2 of Al in CH3Al, bonded to C, and to 3 Al of the surface; its sort is unchecked against measurements", "r²SCAN": 72.43, "RPBE": 72.48, "PBEsol": 72.54}, {"member": "bare Cu(111)", "note": "2p3/2 of Al in CH3Al, bonded to C, and to 3 Cu of the surface; its sort is unchecked against measurements", "r²SCAN": 72.67, "RPBE": 72.73, "PBEsol": 72.79}, {"member": "bare Mo(110)", "note": "2p3/2 of Al in CH3Al, bonded to C, and to 4 Mo of the surface; its sort is unchecked against measurements", "r²SCAN": 71.91, "RPBE": 72.02, "PBEsol": 72.07}, {"member": "bare Rh(111)", "note": "2p3/2 of Al in CH3Al, bonded to C, and to 3 Rh of the surface; its sort is unchecked against measurements", "r²SCAN": 72.14, "RPBE": 72.23, "PBEsol": 72.24}, {"member": "bare Ru(0001)", "note": "2p3/2 of Al, bonded to 3 Ru of the surface; its own record has a doubt; its sort is unchecked against measurements", "r²SCAN": 71.93, "RPBE": 72.03, "PBEsol": 72.14}, {"member": "bare Ta(110)", "note": "2p3/2 of Al in CH3Al, bonded to C, and to 4 Ta of the surface; its sort is unchecked against measurements", "r²SCAN": 71.91, "RPBE": 72.02, "PBEsol": 72.09}, {"member": "bare TiN(100)", "note": "2p3/2 of Al in CH3Al, bonded to C, and to N of the surface; its own record has a doubt; its sort is unchecked against measurements", "r²SCAN": 72.29, "RPBE": 72.36, "PBEsol": 72.43}, {"member": "bare W(110)", "note": "2p3/2 of Al in CH3Al, bonded to C, and to 4 W of the surface; its sort is unchecked against measurements", "r²SCAN": 71.81, "RPBE": 71.91, "PBEsol": 71.98}], "agreement": {"margin": 0.1, "all methods": {"on_each_member's_sign": {"agree": 8, "disagree": 0}, "on_each_pair's_order": {"agree": 22, "disagree": 0, "too_close_to_tell": 6}}, "RPBE against r²SCAN": {"on_each_member's_sign": {"agree": 8, "disagree": 0}, "on_each_pair's_order": {"agree": 23, "disagree": 0, "too_close_to_tell": 5}, "mean_difference": 0.0862, "mean_absolute_difference_as_percent_of_the_mean_size": 0.1, "mean_absolute_difference_in_changes_between_members_as_percent_of_their_mean_size": 7.7}, "PBEsol against r²SCAN": {"on_each_member's_sign": {"agree": 8, "disagree": 0}, "on_each_pair's_order": {"agree": 22, "disagree": 0, "too_close_to_tell": 6}, "mean_difference": 0.149, "mean_absolute_difference_as_percent_of_the_mean_size": 0.2, "mean_absolute_difference_in_changes_between_members_as_percent_of_their_mean_size": 12.9}}}, {"quantity": "C 1s binding energy from the Fermi level, in eV", "methods_and_checks": ["Plane-wave PAW DFT in VASP 6.6.1, as the difference of total energies with and without a core hole, corrected on a surface for the hole's periodic images. Each functional takes the same structure, which r²SCAN+rVV10 in our DFT code relaxed, mostly from a learned potential's proposal. Each element's binding energies are tied to one measured line, so the functionals' agreement on their size shows little, and it's their changes between members that test them. The runs have a frozen core, and on our test molecules r²SCAN's 2p shifts of Al, Si, P and S were on average 6 to 7% larger than all-electron PySCF's, by up to 0.6 eV, and some metals' were off by as large a share or more. A small shift whose initial- and final-state parts nearly cancel can be off by a larger one. A member with unlike atoms of an element gives the sort that its note names. Unless the quantity names an element, that atom can be of another element from one member to the next, as the one that binds comes first. Outside metals each face has its own zero, its vacuum level, so a change of binding energy between faces includes that of their potentials, and spectra wouldn't show it as it stands. Members can differ in their site and coverage, and their own records have the known errors."], "members": [{"member": "bare Al(111)", "note": "1s of C in CH3, bonded to 3 H, and to Al of the surface; its sort is unchecked against measurements", "r²SCAN": 283.09, "RPBE": 283.16, "PBEsol": 283.23}, {"member": "bare Cu(111)", "note": "1s of C in CH3, bonded to 3 H, and to 3 Cu of the surface; its sort is unchecked against measurements", "r²SCAN": 283.7, "RPBE": 283.79, "PBEsol": 283.84}, {"member": "bare Mo(110)", "note": "1s of C in CH3, bonded to 3 H, and to 3 Mo of the surface; its sort is unchecked against measurements", "r²SCAN": 284.17, "RPBE": 284.23, "PBEsol": 284.3}, {"member": "bare Rh(111)", "note": "1s of C in CH3, bonded to 3 H, and to 3 Rh of the surface; its sort is unchecked against measurements", "r²SCAN": 284.04, "RPBE": 284.12, "PBEsol": 284.17}, {"member": "bare Ru(0001)", "note": "1s of C in CH3, bonded to 3 H, and to 3 Ru of the surface; its own record has a doubt; its sort is unchecked against measurements", "r²SCAN": 284.22, "RPBE": 284.29, "PBEsol": 284.35}, {"member": "bare Ta(110)", "note": "1s of C in CH3, bonded to 3 H, and to 3 Ta of the surface; its sort is unchecked against measurements", "r²SCAN": 284.06, "RPBE": 284.13, "PBEsol": 284.19}, {"member": "bare TiN(100)", "note": "1s of C in CH3, bonded to 3 H, and to Ti of the surface; its own record has a doubt; its sort is unchecked against measurements", "r²SCAN": 282.87, "RPBE": 282.87, "PBEsol": 282.87}, {"member": "bare W(110)", "note": "1s of C in CH3, bonded to 3 H, and to 3 W of the surface; its sort is unchecked against measurements", "r²SCAN": 284.44, "RPBE": 284.51, "PBEsol": 284.56}], "agreement": {"margin": 0.1, "all methods": {"on_each_member's_sign": {"agree": 8, "disagree": 0}, "on_each_pair's_order": {"agree": 25, "disagree": 0, "too_close_to_tell": 3}}, "RPBE against r²SCAN": {"on_each_member's_sign": {"agree": 8, "disagree": 0}, "on_each_pair's_order": {"agree": 25, "disagree": 0, "too_close_to_tell": 3}, "mean_difference": 0.0638, "mean_absolute_difference_as_percent_of_the_mean_size": 0.0, "mean_absolute_difference_in_changes_between_members_as_percent_of_their_mean_size": 4.0}, "PBEsol against r²SCAN": {"on_each_member's_sign": {"agree": 8, "disagree": 0}, "on_each_pair's_order": {"agree": 26, "disagree": 0, "too_close_to_tell": 2}, "mean_difference": 0.115, "mean_absolute_difference_as_percent_of_the_mean_size": 0.0, "mean_absolute_difference_in_changes_between_members_as_percent_of_their_mean_size": 6.0}}}, {"quantity": "shift from the substrate's own line, of a surface atom that the species has changed, in eV", "methods_and_checks": ["Plane-wave PAW DFT in VASP 6.6.1, as the difference of total energies with and without a core hole, corrected on a surface for the hole's periodic images. Each functional takes the same structure, which r²SCAN+rVV10 in our DFT code relaxed, mostly from a learned potential's proposal. Each element's binding energies are tied to one measured line, so the functionals' agreement on their size shows little, and it's their changes between members that test them. The runs have a frozen core, and on our test molecules r²SCAN's 2p shifts of Al, Si, P and S were on average 6 to 7% larger than all-electron PySCF's, by up to 0.6 eV, and some metals' were off by as large a share or more. A small shift whose initial- and final-state parts nearly cancel can be off by a larger one. A member with unlike atoms of an element gives the sort that its note names. Unless the quantity names an element, that atom can be of another element from one member to the next, as the one that binds comes first. Outside metals each face has its own zero, its vacuum level, so a change of binding energy between faces includes that of their potentials, and spectra wouldn't show it as it stands. Members can differ in their site and coverage, and their own records have the known errors."], "members": [{"member": "bare Al(111)", "note": "2p3/2 of surface Al bonded to 6 Al, and to C of the species; its sort is unchecked against measurements", "r²SCAN": -0.04, "RPBE": 0.01, "PBEsol": 0.02}, {"member": "bare Cu(111)", "note": "2p3/2 of surface Cu bonded to 9 Cu, and to C of the species; its sort is unchecked against measurements", "r²SCAN": -0.2, "RPBE": -0.19, "PBEsol": -0.19}, {"member": "bare Ge(100), with buckled dimers (p(2×2))", "note": "3d5/2 of surface Ge bonded to 3 Ge, and to C of the species; its sort is unchecked against measurements", "r²SCAN": 0.0, "HSE06": 0.02, "PBEsol": 0.0}, {"member": "bare Mo(110)", "note": "3d5/2 of surface Mo bonded to 10 Mo, and to C of the species; its sort is unchecked against measurements", "r²SCAN": -0.13, "RPBE": -0.15, "PBEsol": -0.15}, {"member": "bare Rh(111)", "note": "3d5/2 of surface Rh bonded to 9 Rh, and to C of the species; its sort is unchecked against measurements", "r²SCAN": -0.25, "RPBE": -0.26, "PBEsol": -0.26}, {"member": "bare Ru(0001)", "note": "3d5/2 of surface Ru bonded to 9 Ru, and to C of the species; its own record has a doubt; its sort is unchecked against measurements", "r²SCAN": -0.2, "RPBE": -0.19, "PBEsol": -0.17}, {"member": "bare Ta(110)", "note": "4f7/2 of surface Ta bonded to 10 Ta, and to C of the species; its sort is unchecked against measurements", "r²SCAN": 0.36, "RPBE": 0.34, "PBEsol": 0.34}, {"member": "bare TiN(100)", "note": "2p3/2 of surface Ti bonded to 5 N, and to C of the species; its own record has a doubt; its sort is unchecked against measurements", "r²SCAN": 0.42, "RPBE": 0.3, "PBEsol": 0.26}, {"member": "bare W(110)", "note": "4f7/2 of surface W bonded to 10 W, and to C of the species; its sort is unchecked against measurements", "r²SCAN": -0.21, "RPBE": -0.2, "PBEsol": -0.19}, {"member": "bare amorphous InGaZnO₄", "note": "1s of surface O bonded to Ga, and to Al of the species; its sort is unchecked against measurements", "r²SCAN": 0.03, "HSE06": -0.01, "PBEsol": 0.04}, {"member": "bare anatase TiO₂(101)", "note": "1s of surface O bonded to 2 Ti, and to Al of the species; its sort is unchecked against measurements", "r²SCAN": 0.32, "HSE06": 0.31, "PBEsol": 0.29}, {"member": "bare wurtzite ZnO(10-10)", "note": "1s of surface O bonded to 2 Zn, and to Al of the species; its sort is unchecked against measurements", "r²SCAN": -0.23, "HSE06": -0.25, "PBEsol": -0.22}], "agreement": {"margin": 0.1, "all methods": {"on_each_member's_sign": {"agree": 9, "disagree": 0, "too_close_to_tell": 3}, "on_each_pair's_order": {"agree": 45, "disagree": 0, "too_close_to_tell": 21}}, "PBEsol against r²SCAN": {"on_each_member's_sign": {"agree": 9, "disagree": 0, "too_close_to_tell": 3}, "on_each_pair's_order": {"agree": 45, "disagree": 0, "too_close_to_tell": 21}, "mean_difference": -0.00833, "mean_absolute_difference_as_percent_of_the_mean_size": 15.9, "mean_absolute_difference_in_changes_between_members_as_percent_of_their_mean_size": 19.0}, "RPBE against r²SCAN": {"on_each_member's_sign": {"agree": 7, "disagree": 0, "too_close_to_tell": 1}, "on_each_pair's_order": {"agree": 17, "disagree": 0, "too_close_to_tell": 11}, "mean_difference": -0.0112, "mean_absolute_difference_as_percent_of_the_mean_size": 13.8, "mean_absolute_difference_in_changes_between_members_as_percent_of_their_mean_size": 17.9}, "HSE06 against r²SCAN": {"on_each_member's_sign": {"agree": 2, "disagree": 0, "too_close_to_tell": 2}, "on_each_pair's_order": {"agree": 5, "disagree": 0, "too_close_to_tell": 1}, "mean_difference": -0.0125, "mean_absolute_difference_as_percent_of_the_mean_size": 15.5, "mean_absolute_difference_in_changes_between_members_as_percent_of_their_mean_size": 11.3}}}, {"quantity": "Al 2p3/2 binding energy from the clean face's vacuum level, in eV", "methods_and_checks": ["Plane-wave PAW DFT in VASP 6.6.1, as the difference of total energies with and without a core hole, corrected on a surface for the hole's periodic images. Each functional takes the same structure, which r²SCAN+rVV10 in our DFT code relaxed, mostly from a learned potential's proposal. Each element's binding energies are tied to one measured line, so the functionals' agreement on their size shows little, and it's their changes between members that test them. The runs have a frozen core, and on our test molecules r²SCAN's 2p shifts of Al, Si, P and S were on average 6 to 7% larger than all-electron PySCF's, by up to 0.6 eV, and some metals' were off by as large a share or more. A small shift whose initial- and final-state parts nearly cancel can be off by a larger one. A member with unlike atoms of an element gives the sort that its note names. Unless the quantity names an element, that atom can be of another element from one member to the next, as the one that binds comes first. Outside metals each face has its own zero, its vacuum level, so a change of binding energy between faces includes that of their potentials, and spectra wouldn't show it as it stands. Members can differ in their site and coverage, and their own records have the known errors."], "members": [{"member": "bare Ge(100), with buckled dimers (p(2×2))", "note": "2p3/2 of Al in CH3Al, bonded to C, and to 3 Ge of the surface; its sort is unchecked against measurements", "r²SCAN": 77.84, "HSE06": 77.83, "PBEsol": 77.76}, {"member": "bare amorphous InGaZnO₄", "note": "2p3/2 of Al in CH3Al, bonded to C, and to 2 O of the surface; its sort is unchecked against measurements", "r²SCAN": 79.54, "HSE06": 79.54, "PBEsol": 79.4}, {"member": "bare anatase TiO₂(101)", "note": "2p3/2 of Al in CH3Al, bonded to C, and to 3 O of the surface; its sort is unchecked against measurements", "r²SCAN": 79.21, "HSE06": 79.23, "PBEsol": 79.04}, {"member": "bare wurtzite ZnO(10-10)", "note": "2p3/2 of Al in CH3Al, bonded to C, and to 3 O of the surface; its sort is unchecked against measurements", "r²SCAN": 78.41, "HSE06": 78.3, "PBEsol": 78.31}], "agreement": {"margin": 0.1, "all methods": {"on_each_member's_sign": {"agree": 4, "disagree": 0}, "on_each_pair's_order": {"agree": 6, "disagree": 0}}, "HSE06 against r²SCAN": {"on_each_member's_sign": {"agree": 4, "disagree": 0}, "on_each_pair's_order": {"agree": 6, "disagree": 0}, "mean_difference": -0.025, "mean_absolute_difference_as_percent_of_the_mean_size": 0.0, "mean_absolute_difference_in_changes_between_members_as_percent_of_their_mean_size": 6.8}, "PBEsol against r²SCAN": {"on_each_member's_sign": {"agree": 4, "disagree": 0}, "on_each_pair's_order": {"agree": 6, "disagree": 0}, "mean_difference": -0.122, "mean_absolute_difference_as_percent_of_the_mean_size": 0.2, "mean_absolute_difference_in_changes_between_members_as_percent_of_their_mean_size": 5.3}}}, {"quantity": "C 1s binding energy from the clean face's vacuum level, in eV", "methods_and_checks": ["Plane-wave PAW DFT in VASP 6.6.1, as the difference of total energies with and without a core hole, corrected on a surface for the hole's periodic images. Each functional takes the same structure, which r²SCAN+rVV10 in our DFT code relaxed, mostly from a learned potential's proposal. Each element's binding energies are tied to one measured line, so the functionals' agreement on their size shows little, and it's their changes between members that test them. The runs have a frozen core, and on our test molecules r²SCAN's 2p shifts of Al, Si, P and S were on average 6 to 7% larger than all-electron PySCF's, by up to 0.6 eV, and some metals' were off by as large a share or more. A small shift whose initial- and final-state parts nearly cancel can be off by a larger one. A member with unlike atoms of an element gives the sort that its note names. Unless the quantity names an element, that atom can be of another element from one member to the next, as the one that binds comes first. Outside metals each face has its own zero, its vacuum level, so a change of binding energy between faces includes that of their potentials, and spectra wouldn't show it as it stands. Members can differ in their site and coverage, and their own records have the known errors."], "members": [{"member": "bare Ge(100), with buckled dimers (p(2×2))", "note": "1s of C in CH3, bonded to 3 H, and to Ge of the surface; its sort is unchecked against measurements", "r²SCAN": 288.6, "HSE06": 288.59, "PBEsol": 288.61}, {"member": "bare amorphous InGaZnO₄", "note": "1s of C in CH3, bonded to 3 H, and to 2 Zn of the surface; its sort is unchecked against measurements", "r²SCAN": 290.01, "HSE06": 290.06, "PBEsol": 290.08}, {"member": "bare anatase TiO₂(101)", "note": "1s of C in CH3, bonded to 3 H, and to Ti of the surface; its sort is unchecked against measurements", "r²SCAN": 287.94, "HSE06": 288.04, "PBEsol": 287.98}, {"member": "bare wurtzite ZnO(10-10)", "note": "1s of C in CH3, bonded to 3 H, and to Zn of the surface; its sort is unchecked against measurements", "r²SCAN": 287.71, "HSE06": 287.61, "PBEsol": 287.9}], "agreement": {"margin": 0.1, "all methods": {"on_each_member's_sign": {"agree": 4, "disagree": 0}, "on_each_pair's_order": {"agree": 5, "disagree": 0, "too_close_to_tell": 1}}, "HSE06 against r²SCAN": {"on_each_member's_sign": {"agree": 4, "disagree": 0}, "on_each_pair's_order": {"agree": 6, "disagree": 0}, "mean_difference": 0.01, "mean_absolute_difference_as_percent_of_the_mean_size": 0.0, "mean_absolute_difference_in_changes_between_members_as_percent_of_their_mean_size": 8.7}, "PBEsol against r²SCAN": {"on_each_member's_sign": {"agree": 4, "disagree": 0}, "on_each_pair's_order": {"agree": 5, "disagree": 0, "too_close_to_tell": 1}, "mean_difference": 0.0775, "mean_absolute_difference_as_percent_of_the_mean_size": 0.0, "mean_absolute_difference_in_changes_between_members_as_percent_of_their_mean_size": 7.5}}}]}